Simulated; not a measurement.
{"formula": "Cs2ZnGe3S8", "space_group": "P2_1/c", "property": "a calculation that gave no result", "of": "a U for most anions' p and metals' d shells, and the gap", "method": {"name": "ACBN0, starting from the crystal as relaxed in r²SCAN+rVV10", "program": "Octopus 16.4", "in_general": "ACBN0 gives most anions' p shells and most metals' filled or filling d shells a U, from their Hartree–Fock energy, self-consistently in PBEsol without spin–orbit coupling. Its orbitals aren't orthogonalised, which can change gaps by 1 eV. A magnet starts from its ground state's order, and its orbitals' states aren't searched. On 67 crystals, four magnetic, our tests missed measured gaps by 0.5 eV on average, and by up to 2.4. Our own scripts read the gaps from them."}, "notes": ["Its times may leave out other runs that it had begun."], "structure": {"cell": {"a": 7.254, "b": 16.974, "c": 15.147, "beta": 125.58}, "sites": [["Cs", "4e", 0.1738, 0.0588, 0.3909], ["Cs", "4e", 0.2118, 0.6523, 0.4404], ["Zn", "4e", 0.1977, 0.1462, 0.7375], ["Ge", "4e", 0.3107, 0.6467, 0.7697], ["Ge", "4e", 0.4689, 0.0217, 0.1966], ["Ge", "4e", 0.4718, 0.6843, 0.207], ["S", "4e", 0.1984, 0.6453, 0.8757], ["S", "4e", 0.1578, 0.5433, 0.6508], ["S", "4e", 0.157, 0.7501, 0.1521], ["S", "4e", 0.3261, 0.0333, 0.8474], ["S", "4e", 0.317, 0.2358, 0.3357], ["S", "4e", 0.3515, 0.1417, 0.12], ["S", "4e", 0.3463, 0.5638, 0.1297], ["S", "4e", 0.32, 0.1483, 0.6264]], "relaxed_in": "r²SCAN+rVV10", "starting_structure": "a calculated one from the Open Quantum Materials Database"}, "notes_on_the_results": {"notes": ["The calculation was stopped at our limit on time or memory, which doesn't show that ACBN0 fails here."]}, "run_times": {"this_calculation": ["Octopus, PBEsol ACBN0 self-consistent DFT+U ground state, unfinished (56 atoms, 2×2×2 k-mesh, 44×74×100 real-space grid): 9.8 h on 60 vCPUs (Intel Xeon)."]}}